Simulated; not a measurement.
{"molecule": "WO2(NEtMe)2", "what": "How bis(ethylmethylamido)dioxotungsten ionises, takes up an electron and breaks into ions, in the gas", "formula": "C6H16N2O2W", "ligands": {"NEtMe": "ethylmethylamido"}, "about": "Each species is calculated as one molecule in vacuum, in its lowest form found. Molecules are chosen to fill series, and some have never been made.", "series": ["The ions of WO2X2, in the gas", "Ions by the loss of O from WO2X2, in the gas", "Ions by the loss of X from WO2X2, in the gas"], "method": {"program": "PySCF 2.15.1, with density fitting. Our own code converges most of its orbitals, by direct minimisation, moves the atoms, and does some of its sums in a faster order.", "structures": "Relaxed in ωB97X-D3(BJ) and def2-TZVP (def2-SVP on C and H past 12 atoms), with core potentials beyond Kr, and with diffuse s and p functions for an anion. Differences of its forces gave the harmonic vibrations. Hirshfeld's charges and spins rest on spherical, spin-restricted Hartree–Fock atoms in their ground configurations, with fractional fillings.", "search": "A neutral's shapes, conformers and spins were searched with the learned potential OrbMol-v2, and then with DFT. Each ion was relaxed in its likely spins, first in def2-SVP, from the neutral's structure, from forms that the potential proposed and, with up to 8 atoms, from stretched and bent ones. It's the lowest form that any start reached, even if its bonds changed. Other isomers weren't searched for, and may lie lower. For WO2(NEtMe)⁺, a low form with other bonds that the search had passed over was then tried in ωB97M-V. Whatever its spin, such a further form is given only if, with the shared terms, it's over 0.05 eV below the first in ωB97M-V, and below it in another functional too.", "energies": "Differences of single points on those structures, with all electrons and scalar relativity (X2C), in x2c-TZVPPall with diffuse s, p and d functions (on H, x2c-TZVPall with a diffuse s). Each electronic state is the lowest found in ωB97X-D3(BJ), and the other methods start from it. Open shells are unrestricted, and so is a singlet where that was found to lower it. The main method is ωB97M-V, whose VV10 term is added after convergence, and B2GP-PLYP is a double hybrid. Each species has the spin that is lowest in ωB97M-V, unless all three other functionals put another lower. PBE0, and r²SCAN more so, tend to spread a hole or an extra electron too widely, which makes such ions too stable. An anion counts only if it holds its electron, in ωB97M-V and at its own structure, since the energy of one that doesn't depends on the basis.", "shared_terms": "Every method's value includes the same spin–orbit shift, from two-component X2C with Boettger's screening, in a split-valence basis, with 30% exact and 70% non-collinear Slater exchange, whose spin part is scaled where a transition metal's spin would otherwise change. In tests that scaling itself lowered a state by up to 0.14 eV (2% of an ionisation energy), and which states had it isn't recorded. The shift can also miss much of a degenerate level's lowering, which matters most in small radicals of heavy metals. Adiabatic values and thresholds are for 0 K, with the same unscaled zero-point energies. Vertical ones have none. An affinity is positive where the anion lies below the neutral.", "neutrals_whose_search_was_refined_in_PBE0-D3(BJ)_in_dft": ["WO2(NEtMe)2", "WO2(NEtMe)", "NEtMe"]}, "checks_against_measurements": ["On 24 measured vertical ionisation energies of transition metals' compounds (d⁰ and d¹⁰ halides and oxides, metallocenes and two carbonyls), ωB97M-V is off by a mean of 0.22 eV (2.3%), which passes the limit of 5% that was set beforehand, as do its trends. It had no case like this one, so this counts as unchecked.", "On 23 measured adiabatic ionisation energies of transition metals' compounds (small oxides, carbonyls, Cp compounds and three monofluorides), ωB97M-V is off by a mean of 0.22 eV (2.9%), which passes the limit of 5% that was set beforehand, as do its trends. It had no case like this one, so this counts as unchecked.", "On 36 measured adiabatic electron affinities of transition metals' compounds (mostly oxides and carbonyls, with only two halides), ωB97M-V is off by a mean of 0.20 eV (9.8%), which passes the limit of 12% that was set beforehand, as do its trends. It had no case like this one, so this counts as unchecked.", "On 14 measured vertical detachment energies (two thirds of them of metal halides' closed-shell anions), ωB97M-V is off by a mean of 0.13 eV (2.7%), but that is too few to judge. It gave no value for 1 more. Its mean signed error is -2.0%, and its largest is 0.22 eV. Its differences between related molecules are 17% off, and 5 of the 5 that are clearly not zero have the right sign. The other methods' mean errors are PBE0-D3(BJ) 11.1% on 14, r²SCAN-D4 15.0% on 14, B2GP-PLYP-D3(BJ) 5.4% on 14, CCSD(T) 1.2% on 14.", "On 16 measured thresholds of dissociative ionisation (of halomethanes, three hydrides and three carbonyls), ωB97M-V is off by a mean of 0.25 eV (2.1%), which passes the limit of 3% that was set beforehand, as do its trends. It had no case like this one, so this counts as unchecked.", "Vertical affinities and the other thresholds have no check of their own."], "check_of_the_search": "120 of these molecules, of up to 25 atoms, were drawn at random and calculated again from other starts, with twice the search. Of 63 main-group ones, 59 kept their ionisation energies and adiabatic affinity within 0.05 eV (about 0.5% of an ionisation energy), and in 1 a value changed by over 0.2 eV or only one search found the ion. Of 57 with a transition metal, 54 kept their ionisation energies and adiabatic affinity within 0.05 eV (about 0.5% of an ionisation energy), and in none a value changed by over 0.2 eV or only one search found the ion.", "check_in_a_second_code": "Psi4 1.11 repeated ωB97M-V's single points for 56 small molecules drawn at random, from its own first guess and with no search for the electronic state. Of 99 adiabatic ionisation energies and affinities, 88 agree within 0.02 eV (about 0.2% of an ionisation energy, or 1% of an affinity), and 9 differ by over 0.1 eV. In 8 of those Psi4's total energies are the higher, as they would be if it stopped in a higher state. The median difference is 0.3 meV. ", "doubts": ["Some of these results are doubtful; see the notes after them."], "ionisation": {"vertical_ionisation_energy": {"eV": {"ωB97M-V": 8.32, "PBE0-D3(BJ)": 8.02, "r²SCAN-D4": 7.82, "B2GP-PLYP-D3(BJ)": 8.24}, "agreement": "They agree on its sign, and span 0.50 eV (6% of ωB97M-V's).", "of_which_eV": {"spin–orbit": 0.0}}, "adiabatic_ionisation_energy": {"eV": {"ωB97M-V": 8.05, "PBE0-D3(BJ)": 7.86, "r²SCAN-D4": 7.7, "B2GP-PLYP-D3(BJ)": 7.99}, "agreement": "They agree on its sign, and span 0.35 eV (4% of ωB97M-V's).", "of_which_eV": {"zero-point": -0.03, "spin–orbit": 0.01}}, "the_ion's_relaxation_from_the_neutral's_structure_in_ωB97M-V_eV": -0.24, "the_orbital_that_is_emptied_in_ωB97M-V": {"percent_on": {"N 2p": 74, "H 1s": 12, "C 2p": 7, "O 2p": 5}, "rms_radius_Å": 2.3, "without_that_electron_it_is_a": "doublet"}}, "attachment": {"adiabatic_electron_affinity": {"eV": {"ωB97M-V": 0.62, "PBE0-D3(BJ)": 0.45, "r²SCAN-D4": 0.37, "B2GP-PLYP-D3(BJ)": 0.28}, "agreement": "They agree on its sign, and span 0.34 eV (55% of ωB97M-V's).", "of_which_eV": {"zero-point": 0.08, "spin–orbit": -0.02}}, "anion's_vertical_detachment_energy": {"eV": {"ωB97M-V": 1.66, "PBE0-D3(BJ)": 1.47, "r²SCAN-D4": 1.31, "B2GP-PLYP-D3(BJ)": 1.2}, "agreement": "They agree on its sign, and span 0.46 eV (28% of ωB97M-V's).", "of_which_eV": {"spin–orbit": 0.01}}, "the_extra_electron's_orbital_in_the_relaxed_anion_in_ωB97M-V": {"percent_on": {"W 5d": 62, "O 2p": 12, "N 2p": 11, "W 6s": 6}, "rms_radius_Å": 1.7, "without_that_electron_it_is_a": "singlet"}, "notes": ["At the neutral's structure, WO2(NEtMe)2⁻ isn't bound in these calculations, so no vertical affinity is given.", "With its dipole of 5.0 D in ωB97M-V, the neutral may hold an electron very weakly at its own structure, farther out than these bases reach."]}, "breaking": {"a_threshold_is": "The least energy that an electron has to bring, for two parts at rest in their lowest forms. An ion can appear later than that, since no barrier or rate of breaking is calculated, and attachment happens only at the molecule's resonances, which aren't calculated either. A negative threshold means that the step gives out energy. To break a bond into neutrals or an ion pair, an electron usually has to excite the molecule first, which can take several eV more than the energy given. Only the breaks that are listed were calculated, and another, such as one within a ligand or the loss of H2 or HX, may need less.", "breaks": [{"parts": [{"species": "WO(NEtMe)2", "name": "bis(ethylmethylamido)oxotungsten", "spins": {"WO(NEtMe)2": "singlet", "WO(NEtMe)2⁺": "doublet", "WO(NEtMe)2⁻": "doublet"}, "in_ωB97M-V_eV": {"adiabatic ionisation energy": 6.33, "adiabatic electron affinity": 0.33}}, {"species": "O", "name": "oxygen atom", "spins": {"O": "triplet", "O⁺": "quartet", "O⁻": "doublet"}, "in_ωB97M-V_eV": {"adiabatic ionisation energy": 13.79, "adiabatic electron affinity": 1.47}}], "thresholds": [{"bond dissociation energy at 0 K": "WO2(NEtMe)2 → WO(NEtMe)2 + O", "eV": {"ωB97M-V": 7.04, "PBE0-D3(BJ)": 7.15, "r²SCAN-D4": 7.45, "B2GP-PLYP-D3(BJ)": 7.3}, "agreement": "They agree on its sign, and span 0.41 eV (6% of ωB97M-V's).", "of_which_eV": {"zero-point": -0.08, "spin–orbit": 0.01}}, {"dissociative ionisation": "e⁻ + WO2(NEtMe)2 → WO(NEtMe)2⁺ + O + 2 e⁻", "eV": {"ωB97M-V": 13.37, "PBE0-D3(BJ)": 13.25, "r²SCAN-D4": 13.45, "B2GP-PLYP-D3(BJ)": 13.47}, "agreement": "They agree on its sign, and span 0.22 eV (2% of ωB97M-V's).", "of_which_eV": {"zero-point": -0.06, "spin–orbit": 0.04}, "dissociation_energy_of_WO2(NEtMe)2⁺_into_these_in_ωB97M-V_eV": 5.32}, {"dissociative ionisation": "e⁻ + WO2(NEtMe)2 → WO(NEtMe)2 + O⁺ + 2 e⁻", "eV": {"ωB97M-V": 20.82, "PBE0-D3(BJ)": 20.98, "r²SCAN-D4": 21.13, "B2GP-PLYP-D3(BJ)": 20.95}, "agreement": "They agree on its sign, and span 0.31 eV (1% of ωB97M-V's).", "of_which_eV": {"zero-point": -0.08, "spin–orbit": 0.01}, "dissociation_energy_of_WO2(NEtMe)2⁺_into_these_in_ωB97M-V_eV": 12.77}, {"dissociative attachment": "e⁻ + WO2(NEtMe)2 → WO(NEtMe)2⁻ + O", "eV": {"ωB97M-V": 6.71, "PBE0-D3(BJ)": 6.84, "r²SCAN-D4": 7.18, "B2GP-PLYP-D3(BJ)": 7.12}, "agreement": "They agree on its sign, and span 0.47 eV (7% of ωB97M-V's).", "of_which_eV": {"zero-point": -0.2, "spin–orbit": 0.02}, "dissociation_energy_of_WO2(NEtMe)2⁻_into_these_in_ωB97M-V_eV": 7.33}, {"dissociative attachment": "e⁻ + WO2(NEtMe)2 → WO(NEtMe)2 + O⁻", "eV": {"ωB97M-V": 5.57, "PBE0-D3(BJ)": 5.78, "r²SCAN-D4": 5.96, "B2GP-PLYP-D3(BJ)": 5.92}, "agreement": "They agree on its sign, and span 0.39 eV (7% of ωB97M-V's).", "of_which_eV": {"zero-point": -0.08, "spin–orbit": 0.01}, "dissociation_energy_of_WO2(NEtMe)2⁻_into_these_in_ωB97M-V_eV": 6.19}, {"ion pair": "e⁻ + WO2(NEtMe)2 → WO(NEtMe)2⁺ + O⁻ + e⁻", "eV": {"ωB97M-V": 11.9, "PBE0-D3(BJ)": 11.88, "r²SCAN-D4": 11.96, "B2GP-PLYP-D3(BJ)": 12.09}, "agreement": "They agree on its sign, and span 0.21 eV (2% of ωB97M-V's).", "of_which_eV": {"zero-point": -0.06, "spin–orbit": 0.04}}]}, {"parts": [{"species": "WO2(NEtMe)", "name": "(ethylmethylamido)dioxotungsten", "spins": {"WO2(NEtMe)": "doublet", "WO2(NEtMe)⁺": "singlet", "WO2(NEtMe)⁻": "singlet"}, "in_ωB97M-V_eV": {"adiabatic ionisation energy, to WO2(NEtMe)⁺ (rearranged)": 8.11, "adiabatic electron affinity": 1.81}, "notes": ["WO2(NEtMe)⁺ has 1 new W–C contact at a bonding distance (2.66 Å).", "In ωB97M-V a singlet form of WO2(NEtMe)⁺ with the neutral's bonds lies 0.07 eV higher at 0 K, and gives an ionisation energy of 8.19 eV."]}, {"species": "NEtMe", "name": "ethylmethylaminyl radical", "spins": {"NEtMe": "doublet", "NEtMe⁺": "singlet", "NEtMe⁻": "singlet"}, "in_ωB97M-V_eV": {"adiabatic ionisation energy, to NEtMe⁺ (rearranged)": 5.19, "adiabatic electron affinity": 0.57}, "notes": ["NEtMe⁺ has 1 stretched or broken C–H bond (1.97 Å) and 1 new N–H contact at a bonding distance (1.02 Å).", "In the search's def2-SVP, the lowest form with the neutral's bonds is a triplet 3.6 eV higher, which may not be a minimum."]}], "thresholds": [{"bond dissociation energy at 0 K": "WO2(NEtMe)2 → WO2(NEtMe) + NEtMe", "eV": {"ωB97M-V": 3.79, "PBE0-D3(BJ)": 3.78, "r²SCAN-D4": 3.7, "B2GP-PLYP-D3(BJ)": 4.03}, "agreement": "They agree on its sign, and span 0.33 eV (9% of ωB97M-V's).", "of_which_eV": {"zero-point": -0.14, "spin–orbit": 0.05}}, {"dissociative ionisation": "e⁻ + WO2(NEtMe)2 → WO2(NEtMe)⁺ (rearranged) + NEtMe + 2 e⁻", "eV": {"ωB97M-V": 11.9, "PBE0-D3(BJ)": 11.72, "r²SCAN-D4": 11.57, "B2GP-PLYP-D3(BJ)": 11.77}, "agreement": "They agree on its sign, and span 0.33 eV (3% of ωB97M-V's).", "of_which_eV": {"zero-point": -0.14, "spin–orbit": 0.01}, "dissociation_energy_of_WO2(NEtMe)2⁺_into_these_in_ωB97M-V_eV": 3.85}, {"dissociative ionisation": "e⁻ + WO2(NEtMe)2 → WO2(NEtMe) + NEtMe⁺ (rearranged) + 2 e⁻", "eV": {"ωB97M-V": 8.98, "PBE0-D3(BJ)": 9.06, "r²SCAN-D4": 9.07, "B2GP-PLYP-D3(BJ)": 9.21}, "agreement": "They agree on its sign, and span 0.23 eV (3% of ωB97M-V's).", "of_which_eV": {"zero-point": -0.01, "spin–orbit": 0.05}, "dissociation_energy_of_WO2(NEtMe)2⁺_into_these_in_ωB97M-V_eV": 0.93}, {"dissociative attachment": "e⁻ + WO2(NEtMe)2 → WO2(NEtMe)⁻ + NEtMe", "eV": {"ωB97M-V": 1.98, "PBE0-D3(BJ)": 2.15, "r²SCAN-D4": 2.14, "B2GP-PLYP-D3(BJ)": 2.33}, "agreement": "They agree on its sign, and span 0.35 eV (18% of ωB97M-V's).", "of_which_eV": {"zero-point": -0.17, "spin–orbit": 0.04}, "dissociation_energy_of_WO2(NEtMe)2⁻_into_these_in_ωB97M-V_eV": 2.6}, {"dissociative attachment": "e⁻ + WO2(NEtMe)2 → WO2(NEtMe) + NEtMe⁻", "eV": {"ωB97M-V": 3.22, "PBE0-D3(BJ)": 3.29, "r²SCAN-D4": 3.2, "B2GP-PLYP-D3(BJ)": 3.46}, "agreement": "They agree on its sign, and span 0.26 eV (8% of ωB97M-V's).", "of_which_eV": {"zero-point": -0.22, "spin–orbit": 0.05}, "dissociation_energy_of_WO2(NEtMe)2⁻_into_these_in_ωB97M-V_eV": 3.85}, {"ion pair": "e⁻ + WO2(NEtMe)2 → WO2(NEtMe)⁻ + NEtMe⁺ (rearranged) + e⁻", "eV": {"ωB97M-V": 7.18, "PBE0-D3(BJ)": 7.43, "r²SCAN-D4": 7.5, "B2GP-PLYP-D3(BJ)": 7.5}, "agreement": "They agree on its sign, and span 0.32 eV (4% of ωB97M-V's).", "of_which_eV": {"zero-point": -0.04, "spin–orbit": 0.04}}]}], "notes": ["In ωB97M-V the lowest dissociative ionisation here is e⁻ + WO2(NEtMe)2 → WO2(NEtMe) + NEtMe⁺ (rearranged) + 2 e⁻, at 8.98 eV. It's the lowest in the other methods too.", "Of the thresholds given, the lowest whose ion keeps its own bonds is e⁻ + WO2(NEtMe)2 → WO(NEtMe)2⁺ + O + 2 e⁻, at 13.37 eV.", "In ωB97M-V the lowest dissociative attachment here is e⁻ + WO2(NEtMe)2 → WO2(NEtMe)⁻ + NEtMe, at 1.98 eV. It's the lowest in the other methods too."]}, "structures": [{"species": "WO2(NEtMe)2", "spin": "singlet", "in_ωB97X-D3(BJ)": {"parts": [{"part": "W", "count": 1, "Hirshfeld_charge_e": 0.78}, {"part": "O", "count": 2, "distances_Å": {"W–O": 1.718}, "Hirshfeld_charge_e": -0.39}, {"part": "NEtMe", "count": 2, "distances_Å": {"W–N": 1.937}, "Hirshfeld_charge_e": -0.01}], "angles_degrees": {"N–W–N": [110], "N–W–O": [107, 108, 109], "O–W–O": [115]}, "zero_point_energy_eV": 6.239, "atoms_Å": "W 0.000 0.000 0.000; O 1.601 -0.158 0.602; O -0.394 1.552 -0.611; C -0.271 -0.745 3.746; C -0.811 -1.391 2.473; N -1.208 -0.413 1.457; C -2.494 0.230 1.681; H -1.019 -0.088 4.215; H 0.010 -1.516 4.481; H 0.622 -0.146 3.513; H -0.038 -2.050 2.046; H -1.680 -2.037 2.696; H -3.312 -0.514 1.666; H -2.520 0.749 2.655; H -2.688 0.976 0.898; C -0.481 -3.729 -0.923; C 0.440 -2.598 -1.380; N -0.222 -1.294 -1.428; C -1.147 -1.107 -2.537; H -0.882 -3.520 0.082; H 0.069 -4.682 -0.884; H -1.333 -3.862 -1.607; H 1.303 -2.521 -0.700; H 0.848 -2.821 -2.383; H -0.642 -1.324 -3.495; H -1.498 -0.066 -2.564; H -2.029 -1.766 -2.456"}}, {"species": "WO2(NEtMe)2⁺", "spin": "doublet", "⟨S²⟩_in_ωB97M-V": 0.77, "starts_relaxed": {"by the learned potential": 36, "by DFT": 3}, "in_ωB97X-D3(BJ)": {"parts": [{"part": "W", "count": 1, "Hirshfeld_charge_e": 0.84, "Hirshfeld_spin": -0.07}, {"part": "O", "count": 2, "distances_Å": {"W–O": 1.699}, "Hirshfeld_charge_e": -0.31, "Hirshfeld_spin": 0.02}, {"part": "NEtMe", "count": 1, "distances_Å": {"W–N": 1.919}, "Hirshfeld_charge_e": 0.24, "Hirshfeld_spin": 0.18}, {"part": "NEtMe", "count": 1, "distances_Å": {"W–N": 2.09}, "Hirshfeld_charge_e": 0.54, "Hirshfeld_spin": 0.87}], "angles_degrees": {"N–W–N": [107], "N–W–O": [104, 109, 110, 114], "O–W–O": [112]}, "zero_point_energy_eV": 6.212, "atoms_Å": "W 0.000 0.000 0.000; O 0.811 -1.487 -0.136; O 1.071 1.313 0.140; C -1.684 2.400 1.413; C -1.804 1.084 2.164; N -1.305 -0.077 1.405; C -1.704 -1.361 2.000; H -2.209 2.350 0.444; H -2.159 3.201 1.998; H -0.637 2.690 1.248; H -1.263 1.126 3.125; H -2.860 0.872 2.399; H -1.378 -1.400 3.051; H -2.802 -1.453 1.969; H -1.253 -2.202 1.459; C -2.193 -1.837 -1.648; C -1.706 -0.691 -2.520; N -1.042 0.364 -1.775; C -1.027 1.672 -2.395; H -1.357 -2.353 -1.152; H -2.704 -2.579 -2.277; H -2.912 -1.481 -0.894; H -0.955 -1.050 -3.255; H -2.521 -0.236 -3.108; H -0.656 1.577 -3.432; H -0.399 2.371 -1.831; H -2.064 2.048 -2.452"}}, {"species": "WO2(NEtMe)2⁻", "spin": "doublet", "⟨S²⟩_in_ωB97M-V": 0.75, "starts_relaxed": {"by the learned potential": 36, "by DFT": 3}, "in_ωB97X-D3(BJ)": {"parts": [{"part": "W", "count": 1, "Hirshfeld_charge_e": 0.6, "Hirshfeld_spin": 0.75}, {"part": "O", "count": 2, "distances_Å": {"W–O": 1.754}, "Hirshfeld_charge_e": -0.49, "Hirshfeld_spin": 0.03}, {"part": "NEtMe", "count": 2, "distances_Å": {"W–N": 2.031}, "Hirshfeld_charge_e": -0.31, "Hirshfeld_spin": 0.1}], "angles_degrees": {"N–W–N": [90], "N–W–O": [110, 114], "O–W–O": [117]}, "zero_point_energy_eV": 6.154, "atoms_Å": "W 0.000 0.000 0.000; O 1.390 -1.049 0.208; O -1.144 0.079 1.327; C -3.289 0.690 -1.623; C -1.905 0.686 -2.285; N -0.991 -0.304 -1.747; C -1.328 -1.659 -2.128; H -3.823 -0.261 -1.784; H -3.179 0.833 -0.536; H -3.919 1.502 -2.027; H -2.025 0.530 -3.382; H -1.453 1.681 -2.148; H -0.539 -2.349 -1.789; H -2.287 -2.023 -1.700; H -1.407 -1.756 -3.233; C 2.695 1.592 -2.033; C 1.216 1.996 -1.967; N 0.608 1.821 -0.661; C 1.057 2.797 0.310; H 2.808 0.547 -1.703; H 3.086 1.686 -3.062; H 3.320 2.221 -1.377; H 0.658 1.381 -2.690; H 1.112 3.056 -2.292; H 2.132 2.706 0.578; H 0.901 3.833 -0.061; H 0.481 2.686 1.243"}}], "notes_on_the_results": {"doubts": ["In the reference determinant of B2GP-PLYP-D3(BJ), WO2(NEtMe)2⁺ at the neutral's structure is a mixture of spins (⟨S²⟩ is 0.93, against 0.75 for a pure doublet), which makes B2GP-PLYP-D3(BJ) less sure."]}, "run_times": ["ωB97X-D3(BJ) relaxations of a neutral species, with its vibrations, and its single points in four functionals and with spin–orbit coupling, and its ions at that structure, its Hartree–Fock orbitals and its dipole in small fields, in PySCF, 2 runs (26 to 27 atoms): 1,769 to 2,119 s each on 16 vCPUs (AMD EPYC).", "search over the ions' shapes, conformers and spins, with the learned potential OrbMol-v2, 4 runs (12 to 27 atoms): 82 to 288 s each on 4 vCPUs (AMD EPYC).", "ωB97X-D3(BJ) relaxations of a cation, with its vibrations, and its single points in four functionals and with spin–orbit coupling, in PySCF, 2 runs (26 to 27 atoms): 1,977 to 2,790 s each on 16 vCPUs (AMD EPYC).", "ωB97X-D3(BJ) relaxations of an anion, with its vibrations, and its single points in four functionals and with spin–orbit coupling, in PySCF, 2 runs (26 to 27 atoms): 3,052 to 3,408 s each on 16 vCPUs (AMD EPYC).", "search over shapes, conformers and spins, with the learned potential OrbMol-v2 (26 atoms): 177 s on 4 vCPUs (AMD EPYC).", "ωB97X-D3(BJ) relaxations of a neutral species, with its vibrations, and its single points in four functionals and with spin–orbit coupling, and its ions at that structure, its Hartree–Fock orbitals and its dipole in small fields, in PySCF, 2 runs (1 to 12 atoms): 36 to 809 s each on 4 vCPUs (AMD EPYC).", "ωB97X-D3(BJ) relaxations of a cation, with its vibrations, and its single points in four functionals and with spin–orbit coupling, in PySCF, 2 runs (1 to 12 atoms): 7 to 528 s each on 4 vCPUs (AMD EPYC).", "ωB97X-D3(BJ) relaxations of an anion, with its vibrations, and its single points in four functionals and with spin–orbit coupling, in PySCF, 2 runs (1 to 12 atoms): 10 to 595 s each on 4 vCPUs (AMD EPYC).", "ωB97X-D3(BJ) relaxations of a neutral species, with its vibrations, and its single points in four functionals and with spin–orbit coupling, and its ions at that structure, its Hartree–Fock orbitals and its dipole in small fields, in PySCF (15 atoms): 967 s on 8 vCPUs (AMD EPYC).", "ωB97X-D3(BJ) relaxations of a cation, with its vibrations, and its single points in four functionals and with spin–orbit coupling, in PySCF, 2 runs (15 atoms): 271 to 794 s each on 8 vCPUs (AMD EPYC).", "ωB97X-D3(BJ) relaxations of an anion, with its vibrations, and its single points in four functionals and with spin–orbit coupling, in PySCF (15 atoms): 962 s on 8 vCPUs (AMD EPYC)."]}